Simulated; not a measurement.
{"formula": "CaAl2Si2O8", "space_group": "P2_1", "property": "elastic stiffness", "method": {"name": "r²SCAN, from the stresses under strains of about 1% with the atoms relaxed, at 0 K", "program": "dft", "known_error": "In our tests of r²SCAN on semiconductors and insulators without moments, the bulk modulus was typically 6% from the measured one (167 crystals), and the shear modulus 4%, mostly too high (57)."}, "notes": ["The constants are the independent ones, in Voigt's notation, with x along a and y in the plane of a and b.", "The first three moduli are a polycrystal's, as Hill's means of Reuss's and Voigt's bounds, and they give the sound speeds and the Debye temperature. The hydrostatic bulk modulus is a single crystal's, in the limit of zero pressure. The minimum conductivity is Cahill's estimate of what vibrations alone would carry in the same solid fully disordered, at high temperature, and isn't the crystal's.", "An elastically stable crystal can still have unstable vibrations.", "The remaining notes are on the crystal's structure and ground state.", "The gap in r²SCAN is typically 20 to 30% too narrow, by our tests."], "values": {"bulk_modulus_GPa": 77.2, "shear_modulus_GPa": 44.6, "young_modulus_GPa": 112, "poisson_ratio": 0.26, "elastically_stable": true, "elastic_constants_GPa": {"C11": 104, "C12": 56.3, "C13": 43.8, "C22": 140, "C23": 51.9, "C33": 157, "C44": 52.6, "C55": 40.1, "C66": 52.6, "C15": -0.9, "C25": 0.8, "C35": 4.6, "C46": 3.8}, "density_g_per_cm3": 2.7, "hydrostatic_bulk_modulus_GPa": 76.1, "bulk_modulus_bounds_GPa": [76.1, 78.3], "shear_modulus_bounds_GPa": [43.6, 45.7], "universal_anisotropy_index": 0.27, "bulk_over_shear_modulus": 1.73, "young_moduli_along_x_y_z_GPa": [77.7, 104, 131], "linear_compressibilities_along_x_y_z_per_TPa": [6.32, 3.3, 3.52], "longitudinal_sound_speed_km_per_s": 7.12, "transverse_sound_speed_km_per_s": 4.07, "mean_sound_speed_km_per_s": 4.52, "debye_temperature_K": 570, "minimum_lattice_thermal_conductivity_W_per_m_K": 1.5}, "measured": ["Measured on CaAl2Si2O8 (P-1): Debye temperature 546 K (298 K, from elastic constants).", "Measured on CaAl2Si2O8 (Ca-feldspar, P-1): Poisson's ratio 0.303.", "Measured on CaAl2Si2O8 (anorthite, P-1): Poisson's ratio 0.308.", "Measured on CaAl2Si2O8 (Ca-feldspar, P-1): Young's modulus 99 GPa.", "Measured on CaAl2Si2O8 (anorthite, P-1): bulk modulus 84.2 GPa (single crystal, 298 K, adiabatic).", "Measured on CaAl2Si2O8 (anorthite P-1): bulk modulus 81 GPa (single crystal, isothermal, K' fixed at 4, Al-Si order parameter 0.82, single-crystal X-ray diffraction).", "Measured: density 2.695 g/cm³ (svyatoslavite, specific gravity).", "Measured: density 2.7 g/cm³ (svyatoslavite, monoclinic).", "Measured on CaAl2Si2O8 (anorthite, P-1): longitudinal speed of sound 7050 m/s (298 K, average over crystal directions).", "Measured on CaAl2Si2O8 (plagioclase, P-1): longitudinal speed of sound 7.29 km/s (polycrystal).", "Measured on CaAl2Si2O8 (anorthite, P-1): shear modulus 39.9 GPa (298 K, Voigt-Reuss-Hill average).", "Measured on CaAl2Si2O8 (anorthite, P-1): shear modulus 39.9 GPa (single crystal, 298 K, isotropic average).", "Measured on CaAl2Si2O8 (Ca-feldspar, P-1): shear modulus 38 GPa.", "Measured on CaAl2Si2O8 (anorthite, P-1): transverse speed of sound 3.93 km/s (polycrystal, 298 K, hot-isostatic-pressed, ambient pressure, ultrasonic interferometry)."], "structure": {"cell": {"a": 4.85, "b": 8.586, "c": 8.233, "beta": 90.25}, "sites": [["Ca", "2a", 0.1368, 0, 0.2501], ["Al", "2a", 0.1006, 0.6681, 0.4356], ["Al", "2a", 0.3988, 0.3711, 0.0708], ["Si", "2a", 0.0949, 0.6824, 0.0486], ["Si", "2a", 0.3894, 0.3587, 0.4494], ["O", "2a", 0.0023, 0.1725, 0.7655], ["O", "2a", 0.1728, 0.2106, 0.0681], ["O", "2a", 0.1895, 0.2054, 0.442], ["O", "2a", 0.2186, 0.5003, 0.5379], ["O", "2a", 0.2318, 0.5263, 0.9701], ["O", "2a", 0.3046, 0.8309, 0.0418], ["O", "2a", 0.339, 0.8228, 0.4405], ["O", "2a", 0.4758, 0.411, 0.2704]], "relaxed_in": "r²SCAN", "starting_structure": "a calculated one from the Open Quantum Materials Database"}, "ground_state": {"method": "r²SCAN", "program": "dft", "energy_above_hull_meV_per_atom": 4, "magnetic_order": "none"}, "run_times": {"this_property": ["r²SCAN relaxation in a fixed cell for the elastic constants, 9 runs (26 atoms, 54 k-points): from 18 s (3 steps) to 41 s (6 steps) on 16 vCPUs (AMD EPYC), summing to 4.2 min."]}}